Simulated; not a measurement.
{"title": "First ligand exchange, on hydroxylated monoclinic HfO₂(-111), with 2.3 terminal OH, 2.3 bridging OH and 2.3 H₂O per nm²: Ti(OiPr)₄ binds at O–H and loses OiPr as iPrOH", "sort": "first ligand exchange", "process": "Steps of this sort occur in a precursor's half-cycle of atomic layer deposition. These molecules and this surface are one of many combinations that were calculated for comparison, and need not be a working process.", "equation": "O–H* + Ti(OiPr)₄ → O–Ti(OiPr)₃* + iPrOH", "notation": "A star marks what is bound to the surface. OiPr is isopropoxo.", "surface": "hydroxylated monoclinic HfO₂(-111), with 2.3 terminal OH, 2.3 bridging OH and 2.3 H₂O per nm²", "molecules": ["Ti(OiPr)₄, tetraisopropoxotitanium (TTIP)", "iPrOH, isopropanol"], "series": [{"series": "on several surfaces: Ti(OiPr)₄ binds at X–H and loses OiPr as iPrOH", "what_changes": "the surface", "here": "hydroxylated monoclinic HfO₂(-111), with 2.3 terminal OH, 2.3 bridging OH and 2.3 H₂O per nm²"}, {"series": "on hydroxylated monoclinic HfO₂(-111), with 2.3 terminal OH, 2.3 bridging OH and 2.3 H₂O per nm²: TiL₄ binds at O–H and loses L as HL", "what_changes": "the ligand L", "here": "OiPr"}], "method": {"slab": "The slab was cut from the bulk crystal, with 3 trilayers, of which the lowest is held. Water was partly split on it, at places that were sought with the learned potential PET-MAD and ranked in r²SCAN+rVV10. Its back has the same ending, which is held too. The cell has r²SCAN+rVV10's own lattice constants. For this record DFT relaxed all but the 54 held atoms of the slab's 144 (Hf₃₆H₂₄O₈₄), in a periodic cell of 11.87 by 12.09 Å at 114° (1.31 nm²) that is 30 Å high.", "dft": "Plane-wave PAW DFT in our DFT code, with a cutoff of 540 eV (around which the plane waves fade out), the Γ point alone, Gaussian smearing of 0.01 eV and a dipole correction. Each gas is one molecule in a box, at the same cutoff. Structures were converged on r²SCAN+rVV10's own forces, to 0.03 eV/Å unless a doubt says otherwise, by our optimiser, in which a learned potential only chooses the next point. Each energy is then a single point with a search for lower electronic states, magnetic ones included. The values in HSE06-D3(BJ), rev-vdW-DF2, RPBE and ωB97M-V are such single points on r²SCAN+rVV10's structures, and not those methods' own minima or saddles. RPBE has no dispersion term, so can put a state that dispersion binds, as it does a large adsorbed molecule, far too high.", "search": "Paths were searched with the potential PET-MAD (PET-MAD-S 1.6, learned from r²SCAN without spin), with D3(BJ) added. From 30 choices of reacting atoms it relaxed 288 poses with the bonds half made, tried to climb from 34 of them to saddles, and drove the bonds from 20 other starts, and found 37 paths, repeats included. The choices were of these sorts: at an OH₂ bonded to one Hf, with that group's own hydrogen; at an OH bonded to one Hf, with that group's own hydrogen; at an OH bonded to two Hf, with that group's own hydrogen; at an OH₂ bonded to one Hf, with the proton of a neighbour, an OH bonded to one Hf; at an OH bonded to two Hf, with the proton of a neighbour, an OH bonded to one Hf; at an OH₂ bonded to one Hf, with the proton of a neighbour, an OH bonded to two Hf; at an OH bonded to one Hf, with the proton of a neighbour, an OH₂ bonded to one Hf; at an OH bonded to one Hf, with the proton of a neighbour, an OH bonded to two Hf; and 5 more. A second learned potential made 192 further searches for saddles and relaxed 200 poses of the adsorbed gas. 9 of the lowest paths were then tried in DFT. The record gives one that runs downhill from the gas if there is one, and otherwise the lowest, preferring those without side reactions. Each saddle has a negative curvature in DFT, and was followed down on both sides. A lower path, or another reaction altogether, may exist. Any barrier between the gas and the path's start wasn't searched for in DFT.", "zero_point_terms": "They are harmonic, from the vibrations of 14 atoms at and around the reacting bonds, with all the others held. Each is for r²SCAN+rVV10's own states, and needn't suit a method whose value is between others. None is given for a value whose free molecule isn't wholly among those atoms.", "warnings": "The optimiser's points go through the program's interface for dynamics, which can warn of a trajectory's energy whenever the search jumps to an unrelated structure. A real change of electronic state at a given structure shows against its single point, and is then listed as a doubt."}, "known_errors": ["This sort of step missed our check against measurements. Against 4 measured apparent activation energies, of silanes with silica's OH and of water with Al–CH₃, with zero-point terms added, r²SCAN+rVV10 was off by 0.27 eV on average (31% of their mean size), and too low in 2. On the same structures the error was 0.26 eV (30%) in HSE06-D3(BJ), 0.28 eV (33%) in rev-vdW-DF2, 0.48 eV (56%) in RPBE. Of 5 differences over 0.3 eV between those cases, r²SCAN+rVV10 had the right sign in 3, and was off by 0.45 eV (55%) on average. One reference was measured in supercritical CO₂, and one is our slope through two measured rates. No barrier of a metal precursor, or on a nitride, was checked. As a rough test of energies, one molecule's ligand exchanges in r²SCAN+rVV10 released this share of a whole cycle's measured heat, which includes the film's condensation: 72% for Al₂O₃.", "In 97 random steps of this kind, searched with one potential, a second search with twice the tries found a path more than 0.1 eV lower, or one with no barrier, in 16, where barriers averaged 0.9 eV. Three slower ones hadn't ended, and neither search can find a mechanism that wasn't among its routes.", "On our structures, mostly of non-metals, VASP's single points repeated 133 of r²SCAN+rVV10's barriers to 0.008 eV on average (1% of their mean size), and 159 reaction energies to 0.012 eV (1%). A finer k-mesh moved such values by under 0.01 eV on average (under 1%), and by 0.17 eV at most.", "Energies are electronic ones, extrapolated to no smearing, with no zero-point, thermal or entropy terms and no spin–orbit coupling. They hold for this slab and coverage, and the slab's size wasn't varied for this case."], "doubts": ["Some of these results are doubtful; see the notes after them."], "reacting_bonds": {"site_and_mechanism": "at an OH bonded to one Hf, with the proton of a neighbour, an OH₂ bonded to one Hf", "bonds_to_form": ["H140–O149", "Ti145–O130"], "bonds_to_break": ["O134–H140"], "bonds_free_to_break_or_stay": ["Ti145–O149"]}, "outcome": "One saddle was found on the path.", "values": [{"quantity": "barrier"}, {"quantity": "saddle's energy from the gas"}, {"quantity": "reverse barrier"}, {"quantity": "largest rise"}, {"quantity": "adsorption energy", "definition": "The energy of the adsorbed complex less that of the reactants apart. It's negative where the gas binds, before it reacts. Only places near the reacting sites were searched.", "eV": {"r²SCAN+rVV10": -2.37, "HSE06-D3(BJ)": -2.36, "rev-vdW-DF2": -1.72, "RPBE": 1.47, "ωB97M-V": -2.43}, "agreement": "The slab's 4 methods with dispersion agree on the sign, and span 0.71 eV, or 30% of r²SCAN+rVV10's value. RPBE, without dispersion, has the opposite sign to r²SCAN+rVV10."}, {"quantity": "reaction energy", "definition": "The energy of the products apart less that of the reactants apart. It's negative where the step releases energy. The surface after was relaxed from this path's end, and may not be in its lowest form.", "eV": {"r²SCAN+rVV10": -1.9, "HSE06-D3(BJ)": -2.0, "rev-vdW-DF2": -1.4, "RPBE": 0.62, "ωB97M-V": -1.97}, "agreement": "The slab's 4 methods with dispersion agree on the sign, and span 0.60 eV, or 32% of r²SCAN+rVV10's value. RPBE, without dispersion, has the opposite sign to r²SCAN+rVV10."}, {"quantity": "reaction energy to the lowest product found", "definition": "The same equation's energy, to the lowest product of a separate search over sites and conformers, which a learned potential proposed and DFT relaxed. No path to that product was calculated. This case's series take this value. Its route or site, before it relaxed: at an OH₂ bonded to one Hf, with that group's own hydrogen. In it O133 is bonded to H136, Ti145 and Hf114; Ti145 is bonded to O182, O171, O133, O149, O118 and O124.", "eV": {"r²SCAN+rVV10": -2.28, "HSE06-D3(BJ)": -2.41, "rev-vdW-DF2": -1.8, "RPBE": 0.26, "ωB97M-V": -2.35}, "agreement": "The slab's 4 methods with dispersion agree on the sign, and span 0.61 eV, or 27% of r²SCAN+rVV10's value. RPBE, without dispersion, has the opposite sign to r²SCAN+rVV10."}, {"quantity": "reaction energy before anything leaves", "definition": "The energy of the path's end less that of the reactants apart.", "eV": {"r²SCAN+rVV10": -1.89, "HSE06-D3(BJ)": -1.89, "rev-vdW-DF2": -1.33, "RPBE": 1.44, "ωB97M-V": -2.03}, "agreement": "The slab's 4 methods with dispersion agree on the sign, and span 0.70 eV, or 37% of r²SCAN+rVV10's value. RPBE, without dispersion, has the opposite sign to r²SCAN+rVV10."}, {"quantity": "desorption energy of what leaves", "definition": "The energy of the products apart less that of the path's end. It includes the surface's relaxation afterwards, and no barrier to it was searched for.", "eV": {"r²SCAN+rVV10": -0.01, "HSE06-D3(BJ)": -0.11, "rev-vdW-DF2": -0.07, "RPBE": -0.82, "ωB97M-V": 0.06}, "agreement": "The slab's 4 methods with dispersion disagree on the sign, and span 0.17 eV."}], "states": {"about": "All of these are r²SCAN+rVV10's, unless a key names another method. An atom's number is its place in the cell, and a bonded neighbour is any atom within about 1.3 times the sum of the covalent radii, which at a saddle can be a mere contact. Energies count from the surface before the step, with any arriving gas far away. An imaginary wavenumber is from DFT's curvature along a direction that the optimiser's model gave, so its size is a lower limit. Stiff vibrations are the harmonic ones above 1300 cm⁻¹, of the atoms around the reacting bonds alone. A slab's gap and edges are those of the whole thin slab at its k-points, surface states and underside included, so they aren't the material's own. Where a molecule has no bound empty level, its LUMO is a state of its box. The dipole is the whole cell's, and is positive where its positive end is on top.", "in_order": [{"state": "the surface before the step", "is": "a minimum", "lengths_Å": {"O134–H140": 0.97}, "stiff_vibrations_per_cm": [1668, 2909, 3742, 3829], "bonded_neighbours_Å": {"O130": "H142 0.96, Hf103 2.09", "O134": "H140 0.97, H138 1.01, Hf112 2.29", "H140": "O134 0.97"}, "bader_charges_e": {"O130": -1.27, "O134": -1.24, "H140": 0.6}, "gap_eV": {"r²SCAN+rVV10": 4.85, "HSE06-D3(BJ)": 5.89}, "band_edges_from_the_vacuum_eV": {"r²SCAN+rVV10": {"highest_filled": -6.57, "lowest_empty": -1.72}, "HSE06-D3(BJ)": {"highest_filled": -7.28, "lowest_empty": -1.39}}, "dipole_e_Å": 0.0}, {"state": "the arriving gas", "is": "a molecule of TiC₁₂H₂₈O₄", "lengths_Å": {"Ti145–O149": 1.8}, "stiff_vibrations_per_cm": [1303, 1345, 2964], "bonded_neighbours_Å": {"Ti145": "O149 1.80, O160 1.80, O171 1.81, O182 1.81", "O149": "C147 1.41, Ti145 1.80"}, "bader_charges_e": {"Ti145": 2.26, "O149": -1.18}, "homo_lumo_gap_eV": {"r²SCAN+rVV10": 4.69, "HSE06-D3(BJ)": 5.96}}, {"state": "the adsorbed complex", "is": "a minimum off the path, the lowest that was found with the gas whole, which may lie at another site", "energy_eV": -2.37, "lengths_Å": {"Ti145–O149": 1.89, "O160–Hf116": 2.14, "Ti145–O130": 2.1}, "stiff_vibrations_per_cm": [1308, 1370, 1666, 2960, 2982, 3715, 3725], "bonded_neighbours_Å": {"Hf116": "O110 2.03, O91 2.10, O160 2.14, O94 2.15, O122 2.18, O124 2.18, O118 2.42", "O130": "H142 0.97, Ti145 2.10, Hf103 2.22", "Ti145": "O171 1.81, O149 1.89, O182 1.91, O160 2.06, O130 2.10, O118 2.17", "O149": "C147 1.43, Ti145 1.89", "O160": "C158 1.45, Ti145 2.06, Hf116 2.14"}, "bader_charges_e": {"Hf116": 2.74, "O130": -1.26, "Ti145": 2.34, "O149": -1.19, "O160": -1.23, "sum over the atoms from the gas": -0.03}, "gap_eV": {"r²SCAN+rVV10": 3.77, "HSE06-D3(BJ)": 5.06}, "dipole_e_Å": 0.4, "other_bonds_since_the_reactants": "Hf116–O160 and O118–Ti145 formed"}, {"state": "the path's start", "is": "a minimum", "energy_eV": -1.76, "lengths_Å": {"H140–O149": 1.76, "Ti145–O130": 2.07, "O134–H140": 0.99, "Ti145–O149": 1.89}, "other_bonds_since_the_reactants": "Hf115–O160 and O134–Ti145 formed"}, {"state": "the saddle", "is": "a saddle", "lengths_Å": {"H140–O149": 1.25, "Ti145–O130": 2.01, "O134–H140": 1.18, "Ti145–O149": 2.01}, "angles_deg": {"O134–H140–O149": 152, "Ti145–O149–H140": 80, "O149–Ti145–O130": 153}, "imaginary_wavenumber_per_cm": 572, "stiff_vibrations_per_cm": [1310, 1354, 1473, 1685, 2987, 3707, 3722], "bonded_neighbours_Å": {"O130": "H142 0.97, Ti145 2.01, Hf103 2.19", "O134": "H138 0.97, H140 1.18, Hf112 2.26, Ti145 2.40", "H140": "O134 1.18, O149 1.25", "Ti145": "O171 1.77, O182 1.84, O149 2.01, O130 2.01, O160 2.04, O134 2.40", "O149": "H140 1.25, C147 1.43, Ti145 2.01"}, "bader_charges_e": {"O130": -1.26, "O134": -1.26, "H140": 0.63, "Ti145": 2.32, "O149": -1.18}, "gap_eV": {"r²SCAN+rVV10": 3.47, "HSE06-D3(BJ)": 4.79}, "dipole_e_Å": 0.45, "other_bonds_since_the_reactants": "Hf115–O160 formed"}, {"state": "the path's end", "is": "a minimum", "energy_eV": -1.89, "lengths_Å": {"H140–O149": 0.98, "Ti145–O130": 1.97, "O134–H140": 1.99, "Ti145–O149": 2.19}, "stiff_vibrations_per_cm": [1331, 1408, 3040, 3560, 3729, 3739], "bonded_neighbours_Å": {"O130": "H142 0.97, Ti145 1.97, Hf103 2.18", "O134": "H138 0.97, Ti145 2.10, Hf112 2.21", "H140": "O149 0.98", "Ti145": "O171 1.79, O182 1.85, O130 1.97, O160 2.04, O134 2.10, O149 2.19", "O149": "H140 0.98, C147 1.45, Ti145 2.19"}, "bader_charges_e": {"O130": -1.25, "O134": -1.26, "H140": 0.61, "Ti145": 2.35, "O149": -1.16}, "gap_eV": {"r²SCAN+rVV10": 3.28, "HSE06-D3(BJ)": 4.6}, "dipole_e_Å": 0.63, "other_bonds_since_the_reactants": "Hf115–O160 and O134–Ti145 formed"}, {"state": "the surface after the step", "is": "a minimum", "lengths_Å": {"Ti145–O130": 2.05}, "stiff_vibrations_per_cm": [3783, 3793], "bonded_neighbours_Å": {"O130": "H142 0.96, Ti145 2.05, Hf103 2.16", "O134": "H138 0.96, Ti145 2.05, Hf112 2.13", "Ti145": "O182 1.81, O171 1.89, O160 1.97, O134 2.05, O130 2.05, O109 2.11"}, "bader_charges_e": {"O130": -1.25, "O134": -1.25, "Ti145": 2.35}, "gap_eV": {"r²SCAN+rVV10": 3.71, "HSE06-D3(BJ)": 5.03}, "band_edges_from_the_vacuum_eV": {"r²SCAN+rVV10": {"highest_filled": -6.09, "lowest_empty": -2.38}, "HSE06-D3(BJ)": {"highest_filled": -6.87, "lowest_empty": -1.85}}, "dipole_e_Å": 0.28, "other_bonds_since_the_reactants": "O109–Ti145, Hf115–O160 and O134–Ti145 formed"}, {"state": "the leaving gas", "is": "a molecule of C₃H₈O", "lengths_Å": {"H140–O149": 0.96}, "stiff_vibrations_per_cm": [1338, 1390, 2950, 3811], "bonded_neighbours_Å": {"H140": "O149 0.96", "O149": "H140 0.96, C147 1.43"}, "bader_charges_e": {"H140": 0.55, "O149": -1.11}, "homo_lumo_gap_eV": {"r²SCAN+rVV10": 6.3, "HSE06-D3(BJ)": 6.89}}]}, "structures": {"about": "Positions in Å of the reacting groups and the atoms that hold them, with the vacuum along +z. The slab is periodic in its plane, so two bonded atoms may be printed a cell apart. The minima and saddles are r²SCAN+rVV10's.", "the path's end": "Hf103 1.97 5.63 14.73; Hf112 -1.15 6.91 15.01; Hf115 -1.26 3.54 15.28; O130 1.74 5.10 16.83; O134 -0.60 6.85 17.15; H138 -0.12 7.68 17.25; H140 -1.57 6.61 18.87; H142 2.64 5.01 17.18; Ti145 0.42 5.39 18.27; C146 -2.26 7.69 21.05; C147 -0.96 6.99 20.74; C148 -0.45 6.12 21.86; O149 -1.18 6.10 19.60; H150 -2.62 8.27 20.19; H151 -3.04 6.97 21.32; H152 -2.12 8.38 21.88; H153 -0.19 7.71 20.45; H154 -1.21 5.39 22.16; H155 0.45 5.60 21.56; H156 -0.22 6.74 22.73; C157 -1.46 2.72 19.52; C158 -1.99 3.34 18.24; C159 -3.29 4.10 18.49; O160 -1.03 4.15 17.54; H161 -0.57 2.13 19.34; H162 -1.23 3.48 20.27; H163 -2.23 2.05 19.92; H164 -2.21 2.50 17.56; H165 -3.64 4.59 17.58; H166 -4.06 3.41 18.83; H167 -3.15 4.86 19.26; C168 3.15 4.12 20.56; C169 1.96 3.31 20.08; C170 2.40 2.12 19.22; O171 1.09 4.13 19.34; H172 3.78 3.52 21.22; H173 3.76 4.44 19.71; H174 2.82 5.01 21.10; H175 1.39 2.94 20.94; H176 2.95 2.46 18.34; H177 1.54 1.54 18.88; H178 3.05 1.46 19.80; C179 3.75 7.42 18.60; C180 2.28 7.80 18.44; C181 1.97 9.10 19.15; O182 1.46 6.76 18.93; H183 4.38 8.22 18.22; H184 3.98 6.50 18.05; H185 3.99 7.25 19.65; H186 2.07 7.93 17.37; H187 2.60 9.90 18.76; H188 0.93 9.39 19.00; H189 2.16 9.00 20.22"}, "notes_on_the_results": {"doubts": ["The path's start lies 0.61 eV above the adsorbed complex. No path up to it was converged, so a higher saddle may lie there. Or a much easier way may start from that complex.", "What leaves is still bonded at the path's end (Ti145–O149), yet its leaving costs little or nothing. The surface's rearrangement afterwards probably hides that cost, so the desorption energy and the largest rise may be far too low."]}, "run_times": ["search for the step's paths with the learned potential PET-MAD and D3(BJ) (189 atoms): 11,487 s on 16 vCPUs (AMD EPYC).", "first guesses at the step's saddles with the learned potential PET-MAD and D3(BJ) (189 atoms): 995 s on 16 vCPUs (AMD EPYC).", "searches for saddles and their ends with a learned potential, and not DFT, 3 runs (189 atoms): 25 to 500 s each on one shared H100.", "turning groups about their bonds, with no energies: 7 s on 4 vCPUs (AMD EPYC).", "relaxations with a learned potential, and not DFT, 2 runs (177 to 189 atoms): 57 to 81 s each on one shared H100.", "checks of the proposed structures with the learned potential PET-MAD and D3(BJ), 2 runs (189 atoms): 123 to 1,165 s each on 8 vCPUs (AMD EPYC, Intel Xeon).", "r²SCAN+rVV10 relaxation in our DFT code, with the learned potential PET-MAD choosing the steps, 10 runs (144 to 189 atoms): 88 to 725 s each on 16 vCPUs (AMD EPYC, Intel Xeon).", "r²SCAN+rVV10 single point in our DFT code, with a search for lower electronic states, 13 runs (144 to 189 atoms): 119 to 1,059 s each on 16 vCPUs (AMD EPYC, Intel Xeon).", "r²SCAN+rVV10 relaxation of a molecule in our DFT code, with the learned potential PET-MAD choosing the steps (45 atoms): 53 s on 16 vCPUs (AMD EPYC).", "r²SCAN+rVV10 single point of a molecule in our DFT code, with a search for lower electronic states (45 atoms): 74 s on 16 vCPUs (AMD EPYC).", "r²SCAN+rVV10 search for saddles and their ends in our DFT code, with the learned potential PET-MAD choosing the steps (189 atoms): 2,055 s on 16 vCPUs (AMD EPYC).", "search for the lowest product with the learned potential PET-MAD and D3(BJ) (189 atoms): 1,185 s on 16 vCPUs (Intel Xeon).", "r²SCAN+rVV10 relaxation of a molecule in our DFT code, with the learned potential PET-MAD choosing the steps, 2 runs (12 atoms): 38 to 53 s each on 8 vCPUs (AMD EPYC, Intel Xeon).", "r²SCAN+rVV10 single point of a molecule in our DFT code, with a search for lower electronic states, 2 runs (12 atoms): 31 to 38 s each on 8 vCPUs (AMD EPYC).", "rev-vdW-DF2 single point in our DFT code, with a search for lower electronic states, 2 runs (144 to 177 atoms): 75 to 141 s each on 16 vCPUs (AMD EPYC, Intel Xeon).", "RPBE single point in our DFT code, with a search for lower electronic states, 2 runs (144 to 177 atoms): 93 to 157 s each on 16 vCPUs (AMD EPYC, Intel Xeon).", "HSE06-D3(BJ) single point in our DFT code, with a search for lower electronic states, 2 runs (144 to 177 atoms): 21 to 24 s each on one H100.", "ωB97M-V single point in our DFT code, with a search for lower electronic states, 2 runs (144 to 177 atoms): 55 to 58 s each on one H100.", "rev-vdW-DF2 single point of a molecule in our DFT code, with a search for lower electronic states (45 atoms): 37 s on 16 vCPUs (AMD EPYC).", "RPBE single point of a molecule in our DFT code, with a search for lower electronic states (45 atoms): 30 s on 16 vCPUs (AMD EPYC).", "HSE06-D3(BJ) single point of a molecule in our DFT code, with a search for lower electronic states (45 atoms): 26 s on one H200.", "ωB97M-V single point of a molecule in our DFT code, with a search for lower electronic states (45 atoms): 27 s on one H200.", "rev-vdW-DF2 single point of a molecule in our DFT code, with a search for lower electronic states (12 atoms): 94 s on 8 vCPUs (Intel Xeon).", "RPBE single point of a molecule in our DFT code, with a search for lower electronic states (12 atoms): 28 s on 8 vCPUs (Intel Xeon).", "HSE06-D3(BJ) single point of a molecule in our DFT code, with a search for lower electronic states (12 atoms): 102 s on 8 vCPUs (Intel Xeon).", "ωB97M-V single point of a molecule in our DFT code, with a search for lower electronic states (12 atoms): 244 s on 8 vCPUs (Intel Xeon).", "rev-vdW-DF2 single points on 4 structures in our DFT code, with a search for lower electronic states (189 atoms): 318 s on 16 vCPUs (AMD EPYC).", "RPBE single points on 4 structures in our DFT code, with a search for lower electronic states (189 atoms): 334 s on 16 vCPUs (AMD EPYC).", "HSE06-D3(BJ) single points on 4 structures in our DFT code, with a search for lower electronic states (189 atoms): 100 s on one H100.", "ωB97M-V single points on 4 structures in our DFT code, with a search for lower electronic states (189 atoms): 241 s on one H100.", "r²SCAN+rVV10 force constants by finite differences in our DFT code, 6 runs (45 to 189 atoms): 491 to 5,350 s each on 16 vCPUs (AMD EPYC, Intel Xeon).", "r²SCAN+rVV10 force constants by finite differences in our DFT code (12 atoms): 288 s on 8 vCPUs (Intel Xeon)."]}